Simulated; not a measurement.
{"title": "A matched pair for the selective deposition of Si₃N₄: Si₂Cl₆, with SiMe₃(NMe₂) as the inhibitor, on H-terminated Si and on SiO₂", "precursor": "Si₂Cl₆ [hexachlorodisilane]", "inhibitor": "SiMe₃(NMe₂) [(dimethylamino)trimethylsilane]", "co-reactant": "NH₃ [ammonia]", "series": ["Selective deposition: each precursor, after SiMe₃(NMe₂) [(dimethylamino)trimethylsilane], on two surfaces. The first is Si(100)-(2×1), with one H on each dimer atom, and the second is amorphous SiO₂ with 4.1 OH per nm²"], "method": "Plane-wave PAW DFT, on periodic slabs. Learned potentials quenched any glass and proposed the poses and paths, and r²SCAN+rVV10 refined the lowest, so it gives the structures, bond lengths and charges. The other functionals' energies are single points on those structures, with hybrids only where the slab has a gap. A lower pose or path may exist, and only a few sorts of first reaction were searched. On a layer those were up to three sorts at what is left of the surface, and one attack on the inhibitor.", "known_errors": "Such calculations failed our test of whether they predict a measured selectivity. A kinetic rule, which we fixed beforehand, turned their energies into a call of growth on one surface, on the other, or with no selectivity. It was right for 22 of 50 published cases (44%), where always saying “no selectivity” is right for 25. Of the 25 selective cases it got 6 and had 3 backwards, and it called 9 of the other 25 selective. Where all the functionals agreed it was right for 19 of 38. On 24 further cases it got 11, as does that same guess. This tests the slabs, the energies and that rule together, and says nothing of any one energy's accuracy. The simpler comparisons of rates that are given here weren't tested themselves, and neither they nor the methods' agreement should be read as a forecast of whether or where a film grows. Each surface is one small, ideal patch, which is taken to stay as it is. A rate is that of the most reactive site that was found, however scarce, so a face with few such sites can seem as reactive as one with many. Steps, grain boundaries, dirt, later reactions, the precursor's decomposition in the gas and the growth of nuclei are left out, so a ratio of first steps' rates isn't a film's selectivity. This method's transition states missed our check against measurements: r²SCAN+rVV10 put 18 of 19, mostly of small molecules on silicon and metals, lower against the gas than experiments do, and was off by 0.38 eV on average (76% of their mean size, or 3.7 decades in a rate at 250 °C), and rev-vdW-DF2 by 0.30 eV (59%). A second check judged r²SCAN+rVV10's mean errors by pass marks that we fixed beforehand. Its measurements are mostly of small molecules, and its desorptions mostly of weakly bound ones, near 200 K. The 55 free-energy barriers to desorption from metals were 22% off, mostly too high, which passes, but is no better than guessing one value for all (rev-vdW-DF2 was 30% off, mostly too low, and misses). Without Au and Ag r²SCAN+rVV10's error is 32%, which would miss. The 31 on bare oxides and graphite were 18% off, which passes (rev-vdW-DF2 was 29% off, and misses). The 20 prefactors of desorption were 1.5 decades off, mostly too high, which only just passes, but is no better than guessing one value for all. The 16 free-energy barriers to a first reaction on metals were 26% off, mostly too low, which misses (rev-vdW-DF2 was 26% off, mostly too low, and misses). The 14 free-energy barriers to a layer's decomposition on metals were 51% off, mostly too high, which misses, and is no better than guessing one value for all (rev-vdW-DF2 was 50% off, and misses). The worst was four times too high, in a perfect layer that left its fragments no free site, and 3 more layers gave no value. The 10 chances that a precursor reacts at a collision were 4.2 decades off, too high in 8, which misses, and is no better than guessing one value for all (rev-vdW-DF2 was 4.0 decades off, too high in 8, and misses). About half of those references are our estimates from the dose that saturates a face, whereas the calculation is for its best site. The 12 chances that H₂ or CH₄ reacts at a collision with a metal were 1.6 decades off, too high in 12, which passes (rev-vdW-DF2 was 1.0 decades off, too high in 10, and passes). The 43 full layers' densities were 27% off, which misses. On metals the outcome was right for 42 of 43 molecules that react on heating, and 18 of 27 that leave whole, which misses. Another 5 of its slowest cases hadn't ended. No rate was checked for a precursor of Mo, Ru or Hf, on a native oxide, or for any precursor on a layer. Our H-terminated Si(100) is taken to keep all its H, but a dimer's loss of H₂ costs only 2.2 eV on average in r²SCAN+rVV10. So a hot face has some bare dimers, whose reactions are left out, and can outweigh those that are given. The SiO₂ slab isn't in its lowest form. The values here count from the slab as it was prepared, unless they say otherwise.", "definitions": "Energies are electronic ones, in eV, with no zero-point term. A binding energy, a top and a reaction energy count from the surface and the molecule apart, and are negative where they lie lower. A reaction's top is its highest saddle, or what stands in for one, and its products may lie higher still. Its barrier is that top above the whole molecule's bound state, as it's given. No barrier was searched between that state and the gas or a path's start, so the desorption barrier is taken as the binding's size. A reaction's values are those of the site where its path was followed, and its product may lie lower at another. A table of the fastest reaction's rates takes each method's own fastest at each temperature. But on a layer each reaction's way in from the gas was followed too, and gives the top where it's the harder step. A layer's loss counts from the intact layer, with any co-reactant apart. It's that of one of the better-held molecules, so a weaker one may go sooner, and the last ones later. A method that has no value for it is given r²SCAN+rVV10's in the fates. Those and the uptakes are a freshly dosed layer's, before any co-reactant. A star marks what is bound to the surface, and ·H a molecule or ligand that has taken up a hydrogen.", "rates": {"about": "Rates are by transition-state theory, from each named method's energies on r²SCAN+rVV10's structures, with a value for each temperature. The spread is the range of the methods' logarithms. rev-vdW-DF2 and optB88-vdW are close kin, so their agreement shows little. Gases are ideal, with their translation, rigid rotation, symmetry number and spin. Calculated vibrations are r²SCAN+rVV10's harmonic ones, of the whole molecule and of the surface's light atoms that it engages. A small imaginary one counts as real, and any under 50 cm⁻¹ is raised to that. Vibrations from the clean face are r²SCAN+rVV10's harmonic ones for the same sort of state without the inhibitor, so they leave out any entropy that crowding takes. Estimated vibrations come from a rule of ours, which turns a gas's rigid motions into soft vibrations and is fitted to calculated ones, so their prefactors are only typical ones. On 919 calculated states, most of them outside that fit, it misses the free energy's thermal part by 12% on average (about 13-fold in a rate at 280 °C), and by far more with bulky ligands, so it's shifted to match a like calculated state where there is one. Every site is taken to cover 0.2 nm², to match the calculated one, to ignore its neighbours and to trap each molecule that strikes it while it's empty. Desorption follows from that by detailed balance. “At once” marks a constant over kT/h, about 10¹³ s⁻¹, where this theory fails and no spread is given. A reaction's rate is how fast an unreacted site is converted for good, if that were its only reaction. A product can fall back until its by-product leaves, or until a further step uses it up, which is assumed to take a second. Only the time that a site spends unreacted is counted, so a rate can exceed that step's. A layer's group that leaves as a molecule counts as lost only once it's in the gas. The rate includes the wait for a molecule, so it can't exceed the collisions, and methods that all reach that limit may still differ on the barrier. Tunnelling, other conformers and a weakly bound molecule's free gliding are left out, so the spread isn't the whole error. These are single steps on an ideal face, and not rates of growth.", "celsius": [250, 400, 550], "pressures_Pa": {"precursor": 10, "inhibitor": 100, "co-reactant": 100}}, "surfaces": {"H-terminated Si": {"is": "Si(100)-(2×1), with one H on each dimer atom", "note": "This is the flat monohydride, whereas a wafer that was last cleaned in HF is rougher and richer in H.", "slab's_band_edges_from_the_vacuum_eV": {"r²SCAN+rVV10": {"highest_filled": -5.24, "lowest_empty": -3.56}, "HSE06-D3(BJ)": {"highest_filled": -5.49, "lowest_empty": -3.37}}}, "SiO₂": {"is": "amorphous SiO₂ with 4.1 OH per nm²", "note": "This is one patch of 1.5 nm² of one glass, whose sites differ from each other and from other patches'. It has strained small rings, and hollows about 5 Å deep.", "slab's_band_edges_from_the_vacuum_eV": {"r²SCAN+rVV10": {"highest_filled": -8.15, "lowest_empty": -1.93}, "HSE06-D3(BJ)": {"highest_filled": -9.09, "lowest_empty": -1.75}}}}, "precursor_on_the_clean_surfaces": {"H-terminated Si": {"cell": "1.18 nm², 80 atoms before the gas, 2×2 k-points and 510 eV", "whole_molecule": {"held_by": "no bond or hydrogen bond, going by distances", "shortest_distances_Å": {"its Si to the face's H": 2.76}, "binding_energy_eV": {"r²SCAN+rVV10": -0.46, "rev-vdW-DF2": -0.46, "optB88-vdW": -0.65, "HSE06-D3(BJ)": -0.7, "ωB97M-V": -0.64, "spread": "0.24 eV (52%)"}, "vibrations": "calculated", "desorption": {"log10_rate_constant_per_second": {"r²SCAN+rVV10": ["at once", "at once", "at once"], "rev-vdW-DF2": ["at once", "at once", "at once"], "optB88-vdW": [12.0, 13.1, "at once"], "HSE06-D3(BJ)": [11.6, 12.8, "at once"], "ωB97M-V": [12.1, "at once", "at once"]}}}, "fastest_reaction_by_r²SCAN+rVV10_at_400_C": {"equation": "Si–H* + Si₂Cl₆ → Si–Cl* + SiH(SiCl₃)Cl₂", "sort": "a swap of its Cl for the hydrogen of the face's Si–H", "lengths_at_its_top_Å": {"Si–H, parting": 1.68, "Si–Cl, forming": 2.65, "Si–H, forming": 1.59}, "barrier_eV": {"r²SCAN+rVV10": 1.5, "rev-vdW-DF2": 1.35, "optB88-vdW": 1.4, "HSE06-D3(BJ)": 1.49, "ωB97M-V": 1.7, "spread": "0.35 eV (23%)"}, "top_eV": {"r²SCAN+rVV10": 1.04, "rev-vdW-DF2": 0.89, "optB88-vdW": 0.75, "HSE06-D3(BJ)": 0.8, "ωB97M-V": 1.05, "spread": "0.30 eV (29%)"}, "reaction_energy_with_the_by_product_in_the_gas_eV": {"r²SCAN+rVV10": 0.04, "rev-vdW-DF2": -0.01, "optB88-vdW": -0.04, "HSE06-D3(BJ)": -0.03, "ωB97M-V": 0.01, "spread": "0.08 eV"}, "desorption_barrier_of_the_by_product_eV": {"r²SCAN+rVV10": 0.38, "rev-vdW-DF2": 0.37, "optB88-vdW": 0.52, "HSE06-D3(BJ)": 0.55, "ωB97M-V": 0.5, "spread": "0.18 eV (47%)"}, "vibrations": "calculated", "log10_prefactor_per_second_at_400_C": 12.7}, "log10_rate_of_the_fastest_reaction_per_site_per_second": {"r²SCAN+rVV10": [-11.4, -9.0, -7.4], "rev-vdW-DF2": [-10.0, -7.9, -6.5], "optB88-vdW": [-8.6, -6.8, -5.6], "HSE06-D3(BJ)": [-9.1, -7.2, -5.9], "ωB97M-V": [-11.5, -9.1, -7.5], "spread": [2.9, 2.3, 1.9]}, "other_reactions": [{"equation": "Si–H* + Si₂Cl₆ → Si–Si(SiCl₃)Cl₂* + HCl", "r²SCAN+rVV10": {"top_eV": 1.42, "reaction_energy_with_the_by_product_in_the_gas_eV": 0.39}}]}, "SiO₂": {"cell": "1.45 nm², 101 atoms before the gas, 1×1 k-points and 540 eV", "whole_molecule": {"held_by": "1 hydrogen bond between its Cl and the face's H", "shortest_distances_Å": {"its Cl to the face's H": 2.35}, "binding_energy_eV": {"r²SCAN+rVV10": -0.77, "rev-vdW-DF2": -0.7, "optB88-vdW": -1.03, "HSE06-D3(BJ)": -0.97, "ωB97M-V": -0.84, "spread": "0.33 eV (43%)"}, "vibrations": "calculated", "desorption": {"log10_prefactor_per_second_at_400_C": 16.7, "log10_rate_constant_per_second": {"r²SCAN+rVV10": [10.6, 12.0, 12.9], "rev-vdW-DF2": [11.4, 12.6, "at once"], "optB88-vdW": [8.2, 10.1, 11.3], "HSE06-D3(BJ)": [8.8, 10.6, 11.7], "ωB97M-V": [10.0, 11.5, 12.5], "spread": [3.2, 2.5, null]}}}, "fastest_reaction_by_r²SCAN+rVV10_at_400_C": {"equation": "O–H* + Si₂Cl₆ → O–Si(SiCl₃)Cl₂* + HCl", "doubts": ["Some of these results are doubtful; see the notes after them."], "sort": "exchange of its Cl with the face's O–H", "lengths_at_its_top_Å": {"O–H, parting": 0.97, "Si–Cl, parting": 2.19, "H–Cl, forming": 2.4, "Si–O, forming": 1.88}, "barrier_eV": {"r²SCAN+rVV10": 0.79, "rev-vdW-DF2": 0.81, "optB88-vdW": 0.9, "HSE06-D3(BJ)": 0.92, "ωB97M-V": 0.86, "spread": "0.13 eV (16%)"}, "top_eV": {"r²SCAN+rVV10": 0.02, "rev-vdW-DF2": 0.12, "optB88-vdW": -0.13, "HSE06-D3(BJ)": -0.05, "ωB97M-V": 0.02, "spread": "0.25 eV"}, "reaction_energy_with_the_by_product_in_the_gas_eV": {"r²SCAN+rVV10": -0.55, "rev-vdW-DF2": -0.49, "optB88-vdW": -0.77, "HSE06-D3(BJ)": -0.67, "ωB97M-V": -0.65, "spread": "0.28 eV (51%)"}, "desorption_barrier_of_the_by_product_eV": {"r²SCAN+rVV10": 0.39, "rev-vdW-DF2": 0.37, "optB88-vdW": 0.41, "HSE06-D3(BJ)": 0.4, "ωB97M-V": 0.33, "spread": "0.08 eV (21%)"}, "vibrations": "calculated", "log10_prefactor_per_second_at_400_C": 11.4, "notes_on_the_results": {"doubts": ["Its saddle is very loose, or another motion's."]}}, "log10_rate_of_the_fastest_reaction_per_site_per_second": {"r²SCAN+rVV10": [-2.5, -2.3, -2.1], "rev-vdW-DF2": [-3.4, -3.0, -2.7], "optB88-vdW": [-1.0, -1.2, -1.2], "HSE06-D3(BJ)": [-1.8, -1.8, -1.7], "ωB97M-V": [-2.5, -2.3, -2.1], "spread": [2.4, 1.8, 1.5]}, "other_reactions": [{"equation": "O–H* + Si₂Cl₆ → O–SiCl₃* + SiHCl₃", "doubts": ["Some of these results are doubtful; see the notes after them."], "r²SCAN+rVV10": {"top_eV": 0.93, "reaction_energy_with_the_by_product_in_the_gas_eV": -1.41, "the_same_with_the_product_settled_to_a_lower_form_which_the_rates_do_not_use_eV": -1.55}, "notes_on_the_results": {"doubts": ["Another proposed path, which might be lower, came to nothing in DFT."]}}]}}, "inhibitor_on_the_clean_surfaces": {"H-terminated Si": {"cell": "1.18 nm², 80 atoms before the gas, 2×2 k-points and 510 eV", "whole_molecule": {"held_by": "no bond or hydrogen bond, going by distances", "shortest_distances_Å": {"its N to the face's H": 2.29}, "binding_energy_eV": {"r²SCAN+rVV10": -0.45, "rev-vdW-DF2": -0.45, "optB88-vdW": -0.61, "HSE06-D3(BJ)": -0.55, "ωB97M-V": -0.53, "spread": "0.16 eV (36%)"}, "vibrations": "calculated", "desorption": {"log10_rate_constant_per_second": {"r²SCAN+rVV10": ["at once", "at once", "at once"], "rev-vdW-DF2": ["at once", "at once", "at once"], "optB88-vdW": [12.0, 13.1, "at once"], "HSE06-D3(BJ)": [12.6, "at once", "at once"], "ωB97M-V": [12.8, "at once", "at once"]}}}, "fastest_reaction_by_r²SCAN+rVV10_at_400_C": {"equation": "Si–H* + SiMe₃(NMe₂) → Si–SiMe₃* + HNMe₂", "sort": "exchange of its NMe₂ with the face's Si–H", "lengths_at_its_top_Å": {"Si–H, parting": 2.41, "H–N, forming": 1.02, "Si–Si, forming": 2.81}, "barrier_eV": {"r²SCAN+rVV10": 1.22, "rev-vdW-DF2": 1.15, "optB88-vdW": 1.23, "HSE06-D3(BJ)": 1.08, "ωB97M-V": 1.31, "spread": "0.23 eV (19%)"}, "top_eV": {"r²SCAN+rVV10": 0.77, "rev-vdW-DF2": 0.7, "optB88-vdW": 0.62, "HSE06-D3(BJ)": 0.53, "ωB97M-V": 0.78, "spread": "0.25 eV (32%)"}, "reaction_energy_with_the_by_product_in_the_gas_eV": {"r²SCAN+rVV10": 0.11, "rev-vdW-DF2": 0.04, "optB88-vdW": 0.01, "HSE06-D3(BJ)": -0.16, "ωB97M-V": 0.1, "spread": "0.27 eV (245%)"}, "desorption_barrier_of_the_by_product_eV": {"r²SCAN+rVV10": 0.29, "rev-vdW-DF2": 0.29, "optB88-vdW": 0.38, "HSE06-D3(BJ)": 0.33, "ωB97M-V": 0.33, "spread": "0.09 eV (31%)"}, "vibrations": "calculated", "log10_prefactor_per_second_at_400_C": 11.0}, "log10_rate_of_the_fastest_reaction_per_site_per_second": {"r²SCAN+rVV10": [-10.4, -8.2, -6.8], "rev-vdW-DF2": [-9.6, -7.6, -6.4], "optB88-vdW": [-8.9, -7.1, -5.9], "HSE06-D3(BJ)": [-8.0, -6.4, -5.3], "ωB97M-V": [-10.4, -8.3, -6.9], "spread": [2.4, 1.9, 1.6]}, "other_reactions": [{"equation": "Si–H* + SiMe₃(NMe₂) → Si–NMe₂* + SiHMe₃", "r²SCAN+rVV10": {"top_eV": 0.92, "reaction_energy_with_the_by_product_in_the_gas_eV": -0.03}}, {"equation": "SiMe₃(NMe₂) → SiMe₃* + NMe₂*, opening one of the face's Si–Si bonds", "r²SCAN+rVV10": {"top_eV": 1.59, "reaction_energy_eV": 0.04}, "notes_on_the_results": {"doubts": ["At 400 °C its product mostly falls back."]}}]}, "SiO₂": {"cell": "1.45 nm², 101 atoms before the gas, 1×1 k-points and 540 eV", "whole_molecule": {"held_by": "1 hydrogen bond between its N and the face's H", "shortest_distances_Å": {"its N to the face's H": 1.61}, "its_most_stretched_bond": "Si–N, by 3%", "bader_charge_of_the_bound_molecule_e": 0.12, "binding_energy_eV": {"r²SCAN+rVV10": -1.08, "rev-vdW-DF2": -1.06, "optB88-vdW": -1.3, "HSE06-D3(BJ)": -1.18, "ωB97M-V": -1.06, "spread": "0.24 eV (22%)"}, "vibrations": "calculated", "desorption": {"log10_prefactor_per_second_at_400_C": 18.2, "log10_rate_constant_per_second": {"r²SCAN+rVV10": [8.8, 10.9, 12.2], "rev-vdW-DF2": [9.0, 11.1, 12.4], "optB88-vdW": [6.7, 9.3, 10.9], "HSE06-D3(BJ)": [7.9, 10.2, 11.7], "ωB97M-V": [9.1, 11.1, 12.4], "spread": [2.4, 1.8, 1.5]}}}, "fastest_reaction_by_r²SCAN+rVV10_at_400_C": {"equation": "O–H* + SiMe₃(NMe₂) → O–SiMe₃* + HNMe₂", "doubts": ["Some of these results are doubtful; see the notes after them."], "sort": "exchange of its NMe₂ with the face's O–H", "lengths_at_its_top_Å": {"O–H, parting": 2.16, "H–N, forming": 1.02, "Si–O, forming": 1.93}, "barrier_eV": {"r²SCAN+rVV10": 0.45, "rev-vdW-DF2": 0.48, "optB88-vdW": 0.43, "HSE06-D3(BJ)": 0.54, "ωB97M-V": 0.38, "spread": "0.16 eV (36%)"}, "top_eV": {"r²SCAN+rVV10": -0.64, "rev-vdW-DF2": -0.59, "optB88-vdW": -0.87, "HSE06-D3(BJ)": -0.64, "ωB97M-V": -0.68, "spread": "0.28 eV (44%)"}, "reaction_energy_with_the_by_product_in_the_gas_eV": {"r²SCAN+rVV10": -0.99, "rev-vdW-DF2": -0.92, "optB88-vdW": -1.02, "HSE06-D3(BJ)": -1.01, "ωB97M-V": -1.0, "spread": "0.10 eV (10%)"}, "desorption_barrier_of_the_by_product_eV": {"r²SCAN+rVV10": 0.51, "rev-vdW-DF2": 0.47, "optB88-vdW": 0.66, "HSE06-D3(BJ)": 0.54, "ωB97M-V": 0.54, "spread": "0.19 eV (37%)"}, "vibrations": "calculated", "log10_prefactor_per_second_at_400_C": 12.1, "notes_on_the_results": {"doubts": ["An approximate top stands in for its transition state, so its rate is rough.", "Its top is a saddle that a separate search of ours found, and wasn't converged again here."]}}, "log10_rate_of_the_fastest_reaction_per_site_per_second": {"r²SCAN+rVV10": [3.3, 2.4, 1.7], "rev-vdW-DF2": [2.8, 2.0, 1.4], "optB88-vdW": [5.1, 4.1, 3.2], "HSE06-D3(BJ)": [3.3, 2.3, 1.7], "ωB97M-V": [3.7, 2.6, 2.0], "spread": [2.3, 2.1, 1.8]}}}, "inhibitor_layers": {"H-terminated Si": {"no_layer": "No layer was built, since by r²SCAN+rVV10 the whole molecule leaves within a second even at 100 °C, and no reaction that was found would leave a lasting product within an hour at 1 kPa and up to 400 °C."}, "SiO₂": {"form": "a layer of SiC₃H₉ from SiMe₃(NMe₂), held by Si–O bonds, in place of some of the face's H (SiMe₃(NMe₂) + H* → SiC₃H₉* + C₂H₇N)", "molecules_in_the_cell": 4, "molecules_per_nm2": 2.8, "height_Å": 3.1, "bonds_to_the_face": {"Si–O": {"for_each_molecule": 1.0, "mean_Å": 1.67}}, "share_of_the_face_hidden_from_above": 0.79, "widest_opening_from_above_Å": 3.2, "widest_opening_with_one_missing_Å": 5.1, "face's_protons_left_in_the_cell": {"O–H": 2}, "energy_of_adding_the_first_eV": {"r²SCAN+rVV10": -1.06, "rev-vdW-DF2": -0.97, "optB88-vdW": -1.11, "HSE06-D3(BJ)": -1.12, "ωB97M-V": -1.06, "spread": "0.15 eV (14%)"}, "loss_by_heat": {"equation": "C₃H₉OSi* + H* → C₃H₁₀OSi", "doubts": ["Some of these results are doubtful; see the notes after them."], "top_eV": {"r²SCAN+rVV10": 1.49, "rev-vdW-DF2": 1.39, "optB88-vdW": 1.46, "HSE06-D3(BJ)": 1.59, "ωB97M-V": 1.52, "spread": "0.20 eV (13%)"}, "reaction_energy_with_the_by_product_in_the_gas_eV": {"r²SCAN+rVV10": 2.16, "rev-vdW-DF2": 1.95, "optB88-vdW": 2.21, "HSE06-D3(BJ)": 2.31, "ωB97M-V": 2.17, "spread": "0.36 eV (17%)"}, "vibrations": "calculated and estimated", "log10_rate_per_molecule_per_second": {"r²SCAN+rVV10": [-1.4, 2.0, 4.1], "rev-vdW-DF2": [-0.4, 2.7, 4.7], "optB88-vdW": [-1.5, 2.2, 4.3], "HSE06-D3(BJ)": [-2.5, 1.3, 3.5], "ωB97M-V": [-1.7, 1.8, 3.9], "spread": [2.1, 1.4, 1.2]}, "notes_on_the_results": {"doubts": ["Its top has no imaginary vibration among the atoms that were moved, so it's very flat, or needs more of the face to move.", "A path with a saddle 0.28 eV lower was passed over, for its poorer product or its other stages.", "The step C₃H₉OSi* + H* → C₃H₁₀OSi uses up a cell's 2 remaining acidic H, so by itself it can take at most 2 of its 4 molecules, and only thins the layer.", "The layer is crowded, in that its weakest molecule gains 0.4 eV less than a lone one in r²SCAN+rVV10. Any one molecule's loss can relieve that, so a fast loss may only thin the layer."]}}, "loss_by_NH₃": {"equation": "C₃H₉Si* + NH₃ → C₃H₁₁NSi + H*", "doubts": ["Some of these results are doubtful; see the notes after them."], "top_eV": {"rev-vdW-DF2": 0.88, "optB88-vdW": 0.89, "HSE06-D3(BJ)": 0.94, "ωB97M-V": 0.94}, "reaction_energy_with_the_by_product_in_the_gas_eV": {"rev-vdW-DF2": 1.04, "optB88-vdW": 1.29, "HSE06-D3(BJ)": 1.15, "ωB97M-V": 1.1}, "vibrations": "calculated", "log10_rate_per_molecule_per_second": {"optB88-vdW": [-8.4, -6.3, -4.9], "HSE06-D3(BJ)": [-8.9, -6.7, -5.2], "ωB97M-V": [-8.9, -6.6, -5.2]}, "notes_on_the_results": {"doubts": ["The layer is crowded, in that its weakest molecule gains 0.4 eV less than a lone one in r²SCAN+rVV10. Any one molecule's loss can relieve that, so a fast loss may only thin the layer."]}}}}, "precursor_on_a_full_layer": {"SiO₂": {"note": "These take the layer as given, though r²SCAN+rVV10 doesn't show it to stay at 400 or 550 °C.", "cell": "1.45 nm², with 149 atoms in the slab and its layer, 1×1 k-points and a cutoff of 540 eV", "not_searched": ["The clean face's reaction O–H* + Si₂Cl₆ → O–SiCl₃* + SiHCl₃ wasn't searched here."], "whole_molecule": {"held_by": "no bond or hydrogen bond, going by distances", "shortest_distances_Å": {"its Cl to an inhibitor's H": 2.81}, "height_of_its_Si_above_the_undisturbed_layer's_highest_heavy_atom_Å": 1.3, "bader_charge_of_the_bound_molecule_e": 0.0, "binding_energy_eV": {"r²SCAN+rVV10": -0.5, "rev-vdW-DF2": -0.46, "optB88-vdW": -0.73, "HSE06-D3(BJ)": -0.64, "ωB97M-V": -0.6, "spread": "0.27 eV (54%)"}, "vibrations": "estimated", "desorption": {"log10_rate_constant_per_second": {"r²SCAN+rVV10": ["at once", "at once", "at once"], "rev-vdW-DF2": ["at once", "at once", "at once"], "optB88-vdW": [11.2, 12.5, "at once"], "HSE06-D3(BJ)": [12.1, "at once", "at once"], "ωB97M-V": [12.5, "at once", "at once"]}}}, "fastest_reaction_by_r²SCAN+rVV10_at_400_C": {"equation": "O–[C₃H₉Si]* + Si₂Cl₆ → O–Si(SiCl₃)Cl₂* + [C₃H₉Si]Cl, where the inhibitor's group is in square brackets", "doubts": ["Some of these results are doubtful; see the notes after them."], "sort": "an attack across the Si–O bond that anchors the inhibitor", "lengths_at_its_top_Å": {"Si–O, parting": 2.38, "Si–Cl, parting": 2.26, "Si–Cl, forming": 2.71, "Si–O, forming": 1.71}, "barrier_eV": {"r²SCAN+rVV10": 2.14, "rev-vdW-DF2": 2.16, "optB88-vdW": 2.08, "HSE06-D3(BJ)": 2.22, "ωB97M-V": 1.96, "spread": "0.26 eV (12%)"}, "top_eV": {"r²SCAN+rVV10": 1.64, "rev-vdW-DF2": 1.7, "optB88-vdW": 1.35, "HSE06-D3(BJ)": 1.58, "ωB97M-V": 1.36, "spread": "0.35 eV (21%)"}, "reaction_energy_with_the_by_product_in_the_gas_eV": {"r²SCAN+rVV10": 0.0, "rev-vdW-DF2": 0.11, "optB88-vdW": 0.05, "HSE06-D3(BJ)": -0.03, "ωB97M-V": -0.07, "spread": "0.18 eV"}, "vibrations": "estimated", "log10_prefactor_per_second_at_400_C": 11.5, "notes_on_the_results": {"doubts": ["Its saddle wasn't followed down to the reactants and the products."]}}, "log10_rate_of_the_fastest_reaction_per_site_per_second": {"r²SCAN+rVV10": [-18.1, -14.4, -12.1], "rev-vdW-DF2": [-18.7, -14.9, -12.4], "optB88-vdW": [-15.3, -12.3, -10.3], "HSE06-D3(BJ)": [-17.5, -14.0, -11.7], "ωB97M-V": [-15.4, -12.3, -10.4], "spread": [3.4, 2.6, 2.1]}, "other_reactions": [{"equation": "O–H* + Si₂Cl₆ → O–Si(SiCl₃)Cl₂* + HCl", "r²SCAN+rVV10": {"top_eV": 1.93, "reaction_energy_with_the_by_product_in_the_gas_eV": 0.93}}]}}, "precursor_on_a_layer_with_one_molecule_missing": {"SiO₂": {"note": "These take the layer as given, though r²SCAN+rVV10 doesn't show it to stay at 400 or 550 °C.", "cell": "1.45 nm², with 137 atoms in the slab and its layer, 1×1 k-points and a cutoff of 540 eV", "not_searched": ["The clean face's reaction O–H* + Si₂Cl₆ → O–SiCl₃* + SiHCl₃ wasn't searched here."], "whole_molecule": {"held_by": "no bond or hydrogen bond, going by distances", "shortest_distances_Å": {"its Cl to the face's Si": 3.66}, "height_of_its_Si_above_the_undisturbed_layer's_highest_heavy_atom_Å": 1.6, "bader_charge_of_the_bound_molecule_e": 0.01, "binding_energy_eV": {"r²SCAN+rVV10": -0.57, "rev-vdW-DF2": -0.51, "optB88-vdW": -0.81, "HSE06-D3(BJ)": -0.69, "ωB97M-V": -0.66, "spread": "0.30 eV (53%)"}, "vibrations": "estimated", "desorption": {"log10_rate_constant_per_second": {"r²SCAN+rVV10": [12.8, "at once", "at once"], "rev-vdW-DF2": ["at once", "at once", "at once"], "optB88-vdW": [10.5, 11.9, 12.8], "HSE06-D3(BJ)": [11.6, 12.8, "at once"], "ωB97M-V": [11.9, 13.0, "at once"]}}}, "fastest_reaction_by_r²SCAN+rVV10_at_400_C": {"equation": "O–H* + Si₂Cl₆ → O–Si(SiCl₃)Cl₂* + HCl", "sort": "exchange of its Cl with the face's O–H", "lengths_at_its_top_Å": {"O–H, parting": 1.13, "Si–Cl, parting": 2.6, "H–Cl, forming": 1.64, "Si–O, forming": 1.78}, "barrier_eV": {"r²SCAN+rVV10": 1.28, "rev-vdW-DF2": 1.25, "optB88-vdW": 1.29, "HSE06-D3(BJ)": 1.35, "ωB97M-V": 1.35, "spread": "0.10 eV (8%)"}, "top_eV": {"r²SCAN+rVV10": 0.71, "rev-vdW-DF2": 0.75, "optB88-vdW": 0.48, "HSE06-D3(BJ)": 0.66, "ωB97M-V": 0.69, "spread": "0.27 eV (38%)"}, "reaction_energy_with_the_by_product_in_the_gas_eV": {"r²SCAN+rVV10": 0.11, "rev-vdW-DF2": 0.16, "optB88-vdW": -0.08, "HSE06-D3(BJ)": 0.01, "ωB97M-V": -0.04, "spread": "0.24 eV (218%)"}, "desorption_barrier_of_the_by_product_eV": {"r²SCAN+rVV10": 0.33, "rev-vdW-DF2": 0.27, "optB88-vdW": 0.36, "HSE06-D3(BJ)": 0.28, "ωB97M-V": 0.31, "spread": "0.09 eV (27%)"}, "vibrations": "calculated and from the clean face and estimated", "log10_prefactor_per_second_at_400_C": 11.7}, "log10_rate_of_the_fastest_reaction_per_site_per_second": {"r²SCAN+rVV10": [-8.2, -6.7, -5.7], "rev-vdW-DF2": [-8.5, -6.9, -5.9], "optB88-vdW": [-6.0, -4.9, -4.3], "HSE06-D3(BJ)": [-7.6, -6.3, -5.3], "ωB97M-V": [-7.9, -6.5, -5.5], "spread": [2.5, 2.0, 1.6]}, "other_reactions": [{"equation": "O–[C₃H₉Si]* + Si₂Cl₆ → O–Si(SiCl₃)Cl₂* + [C₃H₉Si]Cl, where the inhibitor's group is in square brackets", "doubts": ["Its way in between the inhibitors wasn't followed all the way from the gas, and may have a higher point."], "r²SCAN+rVV10": {"top_eV": 1.94, "reaction_energy_with_the_by_product_in_the_gas_eV": 0.12}}]}}, "comparison": {"about": "These are calculated steps on ideal slabs, and no forecast of whether or where a film grows, even where the methods agree. A rule that we built on such steps called 22 of 50 published cases of selective deposition rightly (44%), where always saying “no selectivity” gets 25. What follows comes from the same states as the rates above. The precursor's uptake is how often an empty site gains it for at least a second. Where the bound molecule stays that long, every collision is assumed to count, less any that a calculated saddle before that state turns back. Otherwise it's the collisions times the chance of its likeliest reaction that leaves its central atom there. It has a range where a product can fall back or carry that atom off, or where the whole molecule, if it ignored its neighbours, would fill most sites but leaves within a second, as the further step that uses that state up takes a second or no time. Where r²SCAN+rVV10 has a by-product leave within that second, its calculated exit is the further step, and gives no range. By our own criterion the inhibitor stays where a lone molecule takes the layer's form within 100 s at 100 Pa, and then can't return to the gas within a second. A form that loses an H to a metal, or an acidic one to a bare metallic nitride's N or a metal's adsorbed O (whose hop to the metal is assumed), stays instead unless it's over 0.2 eV uphill in free energy, with that H adsorbed or gone as H₂ at 0.1 Pa, and always where we lack the H's energy. The layer is then taken to be complete, unless heat removes one of its molecules, or takes one over the top of a scission on a metal (other than a β hydrogen's), within a second, which may only thin it, and the precursor then has no rate. Nor has it where a form that wouldn't last crosses such a top, or loses one of two fragments other than H, sooner than it returns to the gas. Otherwise, where no form stays the surface is taken to be clean, though a few molecules may still break there, and where only another form does, whose layer wasn't calculated, the precursor has no rate. A layer is full by our own cut-off on what a further molecule gains, and a missing molecule's site is as it was before the inhibitor came. Further bonds, cross-links and reactions of a molecule's leftover ligands are left out, and only a few sorts of loss were searched. A form that has given off a by-product is assumed not to return, though on a hydroxylated oxide it might, by taking a neighbouring OH's proton.", "the_inhibitor's_fate": {"H-terminated Si": {"r²SCAN+rVV10": ["reacts too slowly to stay", "reacts too slowly to stay", "reacts too slowly to stay"], "rev-vdW-DF2": ["reacts too slowly to stay", "reacts too slowly to stay", "reacts too slowly to stay"], "optB88-vdW": ["reacts too slowly to stay", "reacts too slowly to stay", "reacts too slowly to stay"], "HSE06-D3(BJ)": ["reacts too slowly to stay", "reacts too slowly to stay", "reacts too slowly to stay"], "ωB97M-V": ["reacts too slowly to stay", "reacts too slowly to stay", "reacts too slowly to stay"]}, "SiO₂": {"r²SCAN+rVV10": ["stays", "is thinned by heat", "is thinned by heat"], "rev-vdW-DF2": ["stays", "is thinned by heat", "is thinned by heat"], "optB88-vdW": ["stays", "is thinned by heat", "is thinned by heat"], "HSE06-D3(BJ)": ["stays", "is thinned by heat", "is thinned by heat"], "ωB97M-V": ["stays", "is thinned by heat", "is thinned by heat"]}}, "log10_of_the_precursor's_uptake_on_H-terminated Si_over_that_on_SiO₂": {"without the inhibitor": {"r²SCAN+rVV10": ["-12.1 to -8.9", "-9.1 to -6.7", "-7.3 to -5.3"], "rev-vdW-DF2": ["-9.7 to -6.6", "-7.3 to -4.9", "-5.8 to -3.8"], "optB88-vdW": ["-10.8 to -7.5", "-8.2 to -5.6", "-6.5 to -4.4"], "HSE06-D3(BJ)": ["-10.4 to -7.3", "-7.8 to -5.4", "-6.2 to -4.2"], "ωB97M-V": ["-12.4 to -9.0", "-9.4 to -6.8", "-7.5 to -5.3"], "spread": [2.7, 2.1, 1.7]}}, "at_400_C": {"the inhibitor": "By r²SCAN+rVV10, on H-terminated Si the inhibitor reacts too slowly to stay, and on SiO₂ it is thinned by heat. On SiO₂ the inhibitor's own barrier is rough, as its top is no saddle. On SiO₂ heat removes a better-held molecule of the layer in very roughly 10^-2 s (C₃H₉OSi* + H* → C₃H₁₀OSi, +2.2 eV), but that uses up the acidic H, and so only thins it. What that leaves can differ from the calculated gap.", "without the inhibitor": "By r²SCAN+rVV10, on H-terminated Si the precursor is taken up by reacting (Si–H* + Si₂Cl₆ → Si–Si(SiCl₃)Cl₂* + HCl), at under 10^-10 s⁻¹, or at about 10^-9 s⁻¹ if the product of another path (Si–H* + Si₂Cl₆ → Si–Cl* + SiH(SiCl₃)Cl₂), which can fall back or desorb, is used up at once. On H-terminated Si every H is taken to stay, but some may leave as H₂ at this temperature, and the uptake at the freed atoms, which is left out, could be far faster and so overturn any lead of the other face's. On SiO₂ the precursor is taken up by reacting (O–H* + Si₂Cl₆ → O–Si(SiCl₃)Cl₂* + HCl), at about 10^-2 s⁻¹. On SiO₂ that reaction may have an easier way than the one that is given, so the rate may be too low. Its calculated uptake is at least tenfold faster on SiO₂ by all 5 methods."}}, "run_times": {"about": "Measured hours of all the calculations that this pair draws on, most of which other records share. A card is a GPU.", "programs": ["dft", "dft", "PET-MAD-S 1.6.0", "simple-dftd3 1.7"], "r²SCAN+rVV10": {"core_hours": 342.44}, "rev-vdW-DF2": {"core_hours": 22.1}, "optB88-vdW": {"core_hours": 22.89}, "HSE06-D3(BJ)": {"core_hours": 58.16, "card_hours": 0.21}, "ωB97M-V": {"core_hours": 189.94, "card_hours": 0.38}, "searches, and other runs": {"core_hours": 399.39, "card_hours": 0.38}}}